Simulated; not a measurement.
{"formula": "PbTe", "space_group": "Fm-3m", "property": "sound speeds, the Debye temperature, and rough estimates of the thermal conductivity", "method": {"name": "Christoffel's equation for sound, starting from the crystal as relaxed in RPBE", "program": "dft", "run_in": "RPBE", "by_quantity": ["Debye temperature, longitudinal speed of sound, transverse speed of sound: RPBE, from the elastic constants"], "in_general": "The elastic constants, from strained cells in the ground state's own method, give the speeds and the Debye temperature. Cahill's model gives the conductivity of a glass, and Slack's formula a rough one for the crystal, with no scattering calculated and the anharmonicity guessed from Poisson's ratio. In our test on 51 measured crystals, with r²SCAN's elastic constants, Slack's was typically off by a factor of 2.6, either way. The ground state's own program gives the stresses. Our own scripts fit the elastic constants to them, and apply the published formulas."}, "values": {"longitudinal_sound_speed_of_a_polycrystal_in_km/s": 2.89, "shear_sound_speed_of_a_polycrystal_in_km/s": 1.71, "Debye_mean_of_the_sound_speeds_in_km/s": 1.83, "highest_sound_speed_in_any_direction_in_km/s": 3.46, "lowest_sound_speed_in_any_direction_in_km/s": 1.35, "acoustic_impedance_of_a_polycrystal_in_MRayl": 21.8, "Debye_temperature_from_the_elastic_constants_in_K": 163, "least_lattice_thermal_conductivity_at_300_K_by_Cahill's_model_in_W/(m_K)": 0.31, "lattice_thermal_conductivity_at_300_K_by_Slack's_formula_in_W/(m_K)": 8.1}, "structure": {"cell": {"a": 6.655}, "sites": [["Pb", "4a", 0, 0, 0], ["Te", "4b", 0.5, 0.5, 0.5]], "relaxed_in": "RPBE", "starting_structure": "a measured one from the Crystallography Open Database"}, "notes_on_the_results": {"notes": ["Sound, from the elastic constants by the DFT code's RPBE: in a polycrystal 2.89 km/s lengthwise and 1.71 in shear, from a bulk modulus of 34.0 GPa, a shear modulus of 21.9 GPa and a density of 7.55 g/cm³. Its acoustic impedance is 21.8 MRayl.", "The three waves' speeds in km/s are 3.46, 1.35 and 1.35 along a. Over all directions they range from 1.35 to 3.46.", "Debye temperature: 163 K, from a mean speed of 1.83 km/s, which is over the single crystal's directions and weights the slowest waves most.", "Cahill's model gives 0.31 W/(m K) at 300 K for the conductivity that its lattice would have as a glass, which is roughly the least that it could have.", "Slack's formula gives 8.1 W/(m K) at 300 K, for 2 atoms in the primitive cell and a Grüneisen parameter of 1.43, which is only guessed from Poisson's ratio, 0.23. No scattering of phonons was calculated."]}, "run_times": {"this_calculation": ["RPBE relaxation in a fixed cell for the elastic constants, 2 runs (2 atoms, 9×9×9 k-mesh, 1 step): 10 s each on 4 vCPUs (Intel Xeon)."]}}